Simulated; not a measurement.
{"formula": "TiFeCoSn", "space_group": "F-43m", "property": "altermagnetism and spin splitting", "method": {"name": "r²SCAN", "program": "dft", "known_error": "Its classing of a given order agreed with a second analysis for all 137 antiferromagnets in our tests, so it is as sure as the calculated order and structure."}, "notes": ["The values leave out spin–orbit coupling.", "The remaining notes are on the crystal's structure and ground state.", "r²SCAN puts the magnetic metals Cr, Fe and Co too low in energy beside many of their compounds, so one that has been made can seem unstable, most of all where that element is among its competing phases.", "r²SCAN can give a metal moments that are too large, or that the real one lacks, and can choose the wrong order."], "caution": "The crystal's structure or ground state is in some doubt; see the notes after the results.", "structure": {"cell": {"a": 6.079}, "sites": [["Ti", "4a", 0, 0, 0], ["Fe", "4c", 0.25, 0.25, 0.25], ["Co", "4d", 0.75, 0.75, 0.75], ["Sn", "4b", 0.5, 0.5, 0.5]], "relaxed_in": "r²SCAN", "starting_structure": "a calculated one from the Open Quantum Materials Database"}, "values": {"is_altermagnet": false, "largest_spin_moment_within_a_sphere_μB": 1.8}, "ground_state": {"method": "r²SCAN", "program": "dft", "energy_above_hull_meV_per_atom": 57, "magnetic_order": "antiferromagnetic"}, "notes_on_the_results": {"notes": ["In the calculated order, spins are opposed in 1/3 of the Co–Fe pairs at 3.04 Å and in 2/3 of the Co–Co pairs at 4.30 Å. The real crystal's pattern can be another.", "It isn't an altermagnet, since a translation takes one spin's atoms to the other's, which makes the two spins' bands the same at every k-point. None of the orders that were searched is one.", "The remaining notes are on the crystal's structure and ground state.", "In its magnetic order, a distortion strains the crystal by up to 2.3%, which is averaged out in the structure that is given."]}}